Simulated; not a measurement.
{"formula": "Ta3Nb2V", "space_group": "C2/m", "property": "magnetic ground state among collinear orders", "method": {"name": "r²SCAN", "program": "dft", "known_error": "On metals of V to Ni other than oxides and halides in our tests, it told rightly whether a magnet has a net moment or is an antiferromagnet in 82 of 96, made strong magnets' net moments 14% too large on average, and gave moments to 13 of 22 that have no magnetic order. Its competing phases and elements may have used any of our builds. Put on one zero, their energies agreed within 0.13 meV per atom in nine of ten, but about one magnetic run in fifty ended in another state."}, "notes": ["The moments are spins alone, and a site's is that within a sphere whose radius is about 0.4 of its atom's shortest bond.", "A label such as Ta1 counts that element's sites, in the structure's order.", "The values with spin–orbit coupling rest on a further run, with no atom moved and the spins started along c. All the others leave it out.", "Plain r²SCAN's moments in the antiferromagnetic metals that we tested were about right where the measured ones are large, but 1 to 2 μB too high where those are about 2 μB or less. Plain r²SCAN also gives moments, small or large, to many metals that have no magnetic order."], "caution": "Some of these results are doubtful; see the notes after them.", "structure": {"cell": {"a": 16.547, "b": 3.277, "c": 9.252, "beta": 123.35}, "sites": [["Ta", "4i", 0.0842, 0, 0.2085], ["Ta", "4i", 0.2539, 0, 0.1285], ["Ta", "4i", 0.4168, 0, 0.0468], ["Nb", "4i", 0.2483, 0, 0.6235], ["Nb", "4i", 0.4202, 0, 0.5392], ["V", "4i", 0.0824, 0, 0.7101]], "relaxed_in": "r²SCAN", "starting_structure": "a calculated one from the Alexandria database"}, "values": {"magnetic_order": "antiferromagnetic", "kind_of_order_is_decided_in_this_method": true, "net_moment_μB_per_formula_unit": 0.0, "site_moments_μB": {"Ta1": [0.08, -0.08], "Ta2": [0.06, -0.06], "Nb1": [0.04, -0.04], "V": [1.51, -1.51]}, "with_spin_orbit": {"sizes_of_spin_moments_μB": {"V": 1.52}}, "without_it_on_the_same_k_points": {"sizes_of_spin_moments_μB": {"V": 1.52}}, "list_of_orders": [{"order": "the ground state's order (spins opposed in all of the V–V pairs at 3.27 Å and all at 7.25 Å)", "energy_meV_per_magnetic_atom": -42}, {"order": "spins opposed in all of the V–V pairs at 3.27 Å and none at 7.25 Å", "energy_meV_per_magnetic_atom": -35}, {"order": "spins opposed in 2/3 of the V–V pairs at 3.27 Å and all at 7.25 Å (1.2 μB on V)", "energy_meV_per_magnetic_atom": -11.2}, {"order": "spins opposed in 2/3 of the V–V pairs at 3.27 Å and none at 7.25 Å (1.2 μB on V)", "energy_meV_per_magnetic_atom": -9.2}, {"order": "parallel spins (1.2 μB on V)", "energy_meV_per_magnetic_atom": 0}]}, "ground_state": {"method": "r²SCAN", "program": "dft", "energy_above_hull_meV_per_atom": 50}, "notes_on_the_results": {"notes": ["By their coarse meshes of k-points, the list's energies can be several meV off.", "Spins are opposed in all of the V–V pairs at 3.28 Å and in all at 3.30 Å.", "This is the lowest state found from 13 collinear starts. The list's distances and energies, per V, are from rougher runs with fewer k-points, on the structure relaxed from parallel spins. With the two compared states relaxed and with the full k-points, this state lies 46 meV per V below parallel spins. The list leaves out further states, from +2.1 up."]}}